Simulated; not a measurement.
{"formula": "ZnMn2O4", "space_group": "I4_1/amd", "property": "the electronic and static permittivities, Born charges and optical vibrations at Γ", "method": {"name": "the dielectric response, starting from the crystal as relaxed in PBE+U (U = 3.9 eV on Mn)", "program": "our DFT code", "run_in": "PBE+U", "as_run": ["Our DFT code calculated the response to a field and the vibrations at Γ by perturbation theory in PBE+U, for the relaxed crystal, in its magnetic order and averaged over that order's domains."], "by_quantity": ["birefringence: PBE+U, of the electrons alone, at long wavelengths; in size", "refractive index: PBE+U, of the electrons alone, at long wavelengths"], "in_general": "Perturbation theory gives the electronic permittivity and, except in most magnets, the Born charges. Where it can't take the ground state's functional, another stands in. Harmonic vibrations give the ions' part. Against measurements, r²SCAN's electronic permittivity was typically 5% off (HSE06's 2%), at worst 31% high or 66% low, and the top frequency 3%. Across 120 crystals, r²SCAN's static permittivity was typically 4% off below 20, and 21% above. Our DFT code gives the electrons' response and force constants. A repeat uses VASP. Our own scripts take slopes where runs give only forces or Berry phases, impose symmetry and sum rules, find the modes, and apply Gonze and Lee's formulas.", "caveats": ["In our tests r²SCAN's ε∞ was 7% above measurement in GaAs, but 29% in Cu₂O, whose band edge has d states."]}, "notes": ["Our DFT code calculated the response to a field and the vibrations at Γ by perturbation theory in PBE+U, for the relaxed crystal, in its magnetic order and averaged over that order's domains."], "caution": "Some of these results are doubtful; see the notes after them.", "structure": {"origin_choice": 2, "cell": {"a": 5.789, "c": 9.458}, "sites": [["Zn", "4a", 0, 0.75, 0.125], ["Mn", "8d", 0, 0, 0.5], ["O", "16h", 0, 0.0238, 0.2543]], "relaxed_in": "PBE+U (U = 3.9 eV on Mn)", "starting_structure": "a measured one from the Crystallography Open Database"}, "values": {"electronic_permittivity": 5.6, "static_permittivity": 12.0, "refractive_index": 2.366, "birefringence": 0.288, "lowest_optical_vibration_at_Γ_in_cm⁻¹": 124, "highest_vibration_at_Γ_without_the_longitudinal_shift_in_cm⁻¹": 623, "highest_vibration_at_Γ_with_the_longitudinal_shift_in_cm⁻¹": 665}, "notes_on_the_results": {"notes": ["Electronic permittivity ε∞, with the ions held: 6.04 in the plane of a and b and 4.71 along c, with a mean of 5.60. Well below the gap and above the vibrations, the mean gives a refractive index of 2.366, and the birefringence is 0.288, with the lower index for a field along c. In PBE+U, whose gaps are usually too narrow, the least direct gap is only 1.42 eV, so the index and the figures that follow from it may be too large. In our tests r²SCAN's ε∞ was 7% above measurement in GaAs, but 29% in Cu₂O, whose band edge has d states.", "Born charges in e, as means over directions: Zn +2.40, Mn +2.88 (principal values +2.01, +2.24 and +4.39), O −2.04 (principal values −2.44, −2.10 and −1.58).", "Static permittivity, with the ions free and the cell held: 11.9 in the plane of a and b and 12.3 along c, with a mean of 12.0. Of the 6.42 that the ions add to the mean, 2.30 comes from the vibration at 273 cm⁻¹ (kinetic energy 73% O and 22% Mn), 2.27 from that at 486 cm⁻¹ (67% O and 33% Mn) and 0.60 from that at 240 cm⁻¹ (45% Mn, 38% O and 17% Zn). The lowest vibration that adds 0.1 or more is at 154 cm⁻¹ (56% Mn and 36% Zn), and adds 0.49. The polar vibrations' mean frequency, weighted by what each adds and taken over inverse squares, is 290 cm⁻¹. That leaves out those under 154 cm⁻¹, which together add only 0.06.", "Optical vibrations at Γ, without the longitudinal shift, run from 124 to 623 cm⁻¹, and number 39. The lowest one's kinetic energy is 74% Mn and 16% O, and the highest one's 100% O. With the field that a long polar wave brings, the highest frequency in any direction is 665 cm⁻¹, and that vibration's kinetic energy is 70% O and 28% Mn."], "on_the_method": {"caveats": ["In PBE+U, whose gaps are usually too narrow, the least direct gap is only 1.42 eV, so the index and the figures that follow from it may be too large."]}}, "run_times": {"this_calculation": ["Our DFT code, PBE+U DFPT Γ-point phonons, permittivity and Born charges with their ground state (14 atoms, 144 k-points, 288-point k-mesh for the field's response in a reduced basis, spin-polarised): 11 min on 16 vCPUs (AMD EPYC)."]}}